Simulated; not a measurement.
{"formula": "La6MgGe2S14", "space_group": "P3", "property": "spin–orbit splittings at the band edges", "method": {"name": "r²SCAN with spin–orbit coupling", "program": "dft", "known_error": "In our tests on 11 semiconductors with no atom heavier than tellurium, r²SCAN's split-off energies were typically 5% under the measured ones (in Carrier and Wei, arXiv:cond-mat/0403409), while its gaps are usually too narrow, and its spin splittings have had only one test against measurement (Sakano et al., arXiv:1205.3005)."}, "notes": ["The bands, and so the gap, were made self-consistent with spin–orbit coupling, with no atom moved.", "The remaining notes are on the crystal's structure and ground state.", "The gap in r²SCAN is typically 20 to 30% too narrow, by our tests."], "structure": {"cell": {"a": 10.406, "c": 5.838}, "sites": [["La", "3d", 0.1244, 0.357, 0], ["La", "3d", 0.3565, 0.2312, 0.4929], ["Mg", "1a", 0, 0, 0.7607], ["Ge", "1b", "1/3", "2/3", 0.4169], ["Ge", "1c", "2/3", "1/3", 0.9077], ["S", "1b", "1/3", "2/3", 0.7895], ["S", "1c", "2/3", "1/3", 0.2812], ["S", "3d", 0.0865, 0.2443, 0.5237], ["S", "3d", 0.1092, 0.5885, 0.2673], ["S", "3d", 0.244, 0.1601, -0.0004], ["S", "3d", 0.5216, 0.1087, 0.7606]], "relaxed_in": "r²SCAN", "starting_structure": "a calculated one from the Alexandria database"}, "values": {"r²SCAN_gap_without_the_coupling_eV": 2.32, "r²SCAN_gap_with_the_coupling_eV": 2.3, "valence_top_at": "Γ", "conduction_bottom_at": "K", "valence_split_off_energy_eV": 0.14, "valence_spin_splitting_meV": 0, "valence_spin_splitting_coefficient_α_eV_Å": "under 0.05", "conduction_spin_splitting_meV": 2}, "ground_state": {"method": "r²SCAN", "program": "dft", "energy_above_hull_meV_per_atom": 0, "magnetic_order": "none"}, "notes_on_the_results": {"notes": ["Without the coupling, the valence edge at Γ has three levels within 140 meV. With it, the second pair of levels there lies 116 meV lower than the first, and the third 232 meV lower. That fits one threefold level which the crystal field has split, with a split-off energy of 143 meV, though the levels' orbitals weren't examined.", "Without the coupling, the conduction edge isn't a threefold level that lies clear of the other bands, so it gets no split-off energy.", "Spins at the valence edge: the band's two branches lie within 1 meV of each other. Near Γ they have no splitting that is linear in k, or one with a coefficient under 0.05 eV Å. The fit gives about 0.038, which is too small to be resolved here.", "Spins at the conduction edge: the band's two branches lie 2.2 meV apart. The edge is a valley away from the k-points at which time reversal makes them meet, so it has no linear coefficient."]}, "run_times": {"this_property": ["r²SCAN+SOC single point with band energies (23 atoms, 24 k-points, with a search for the band edges over many further k-points): 2.1 min on 16 vCPUs (AMD EPYC)."]}}